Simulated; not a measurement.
{"fragment": "Rh(cod)Cp", "formula": "RhC13H17", "covered_by": "H*, 8 in the cell, or 5.1 a nm²", "abbreviations": {"cod": "1,5-cyclooctadiene, C8H12", "Cp": "cyclopentadienyl, C5H5"}, "face": "Rh(111)", "about": "Part of a network of reactions for the thermal atomic layer deposition of Rh on itself. The slab was cut from the crystal at rev-vdW-DF2's lattice (a = 3.811 Å), and is 6.6 Å thick, with its lowest 50% of atoms held. In rev-vdW-DF2's tests of this slab with Cl, CO and an adatom, a finer k-mesh than the energies' moved an energy of adsorption by up to 0.01 eV (0.6%), a wider cell (where the site was the same) by 0.04 eV (2.1%), and more held layers by 0.06 eV (3.0%), where the percentages are of those energies' mean size. The clean slab has no moment in rev-vdW-DF2, but r²SCAN+rVV10 has a magnetic state that is 3 meV an atom lower, which isn't used.", "method": "Plane-wave PAW DFT in our DFT code. rev-vdW-DF2 made the structures and vibrations, from starts that learned potentials proposed, and r²SCAN+rVV10, optB88-vdW and RPBE are single points on those structures. optB88-vdW is close kin to rev-vdW-DF2, so their agreement shows little. RPBE has no dispersion, so it binds large fragments too weakly, to the slab and to each other. A star marks what is adsorbed. Energies are electronic, with no zero-point energy unless they say so. PET-MAD ran with D3 dispersion. The slab is Rh100, with its lowest 50 atoms held, in a cell of 1.57 nm² by 27.5 Å, with a dipole correction. Its k-mesh is 2×2 shifted for structures and 3×3 for energies, which are extrapolated from a Gaussian smearing of 0.2 eV. Each energy had a search for lower electronic states. rev-vdW-DF2's also tested for a magnet, and the other methods have spin only where it found one. In a bond or a structure the slab's atoms are marked (s) and the layer's (l), and z is from the slab's highest atom under the layer alone. Atoms count as bonded within 1.22 times the sum of their covalent radii plus 0.1 Å, and hollows of different stacking aren't told apart. Wavenumbers are with the slab held still, so by the reduced mass the stretch of a bond to one of its atoms is too low, by up to about half where that atom is much the lighter. The layer is held still too, so the stretch of a heavy atom's bond to one of its light atoms can be several times too low. The layer's copies are spectators, and whatever the equation names is added to them. Every structure has that same count, which stay whole on the slab but are arranged anew, and its energy is taken against the layer alone, as its own search arranged it, which needn't be the lowest way. What is added can squeeze the spectators into the rest of a small cell, which can cost more than on a wide face at this coverage. Only a metal atom that is added, bare or in a complex, may bond to spectators, and not if one of its ligands is their like. Any other bond to one counts as another species, and so as another step. Whether such a layer would form, or last at a process's temperature, isn't tested here.", "the_layer_alone_in_rev-vdW-DF2": {"copies_by_their_bonds": {"H to 3 Rh": 8}}, "known_errors": ["Against 9 binding energies of H, O and small molecules on Ru, Rh and Ir, derived from measurements, the mean absolute error was 0.33 eV (29% of the mean size) in rev-vdW-DF2, 0.49 (43%) in r²SCAN+rVV10, 0.33 (29%) in optB88-vdW and 0.29 (25%) in RPBE. In rev-vdW-DF2, all of them were too strong. RPBE's error is mostly that of NH₃ and two alkanes, which it binds too weakly or not at all. In rev-vdW-DF2, 7 differences between them of over 0.2 eV (0.61 on average) were 25% off, and 100% had the right sign. So rev-vdW-DF2 missed our pass mark (0.2 eV and 25%, with differences under 50% off and 85% right in sign). Trends between faces are barely tested. No measured case had a halogen, a precursor or a large ligand, or was on Mo or a compound.", "In all 26 whole reactions that were checked against tabulated enthalpies (of metal halides, carbonyls and RuO₄), all four methods put the way from the gaseous precursor to the film too far uphill, by a mean 1.6 to 1.9 eV a molecule (47% to 57% of the mean size). Their spread doesn't show this error, and how it's shared among the steps is unknown.", "That check is of clean faces. Among spectators only two values were checked, water's binding among O on Ru and CO's barrier to burning among O on Rh (with 0.44 of a layer, against the measured 0.5), and the mean absolute error was 0.18 eV (20% of the mean size) in rev-vdW-DF2, 0.33 (37%) in r²SCAN+rVV10, 0.18 (21%) in optB88-vdW and 0.27 (30%) in RPBE. These are too few for a pass.", "A lower arrangement may exist. A fragment that is no step's reactant has seldom had such a start.", "Of 161 random states and tops on covered faces, a search twice as long from another seed found one lower by over 0.1 eV for 29 (18%), by 1.12 eV at most, and only a higher one for 25. It found one for 1 of the 2 that had none.", "In 14 random cases with no spin in the narrower cells, VASP's r²SCAN+rVV10 gave the saddles' heights over their two ends within 0.008 eV of this program's on average (1.0% of their mean size), and 0.04 eV at worst."], "search": "The learned potential PET-MAD relaxed 56 starts, and then 32 changes to the lowest. The starts brought the free molecule down onto the layer or into a hole in it, or took its poses from the clean face, so a lower form may lie behind a barrier. Another learned potential relaxed the lowest again. DFT relaxed 5 of the proposed structures.", "reaction": "Rh(cod)Cp(g) → Rh(cod)(Cp)*", "its_energy_eV": {"covered": {"rev-vdW-DF2": -1.48, "r²SCAN+rVV10": -1.9, "optB88-vdW": -1.44, "RPBE": 0.29, "range": "2.19 eV, 171% of their mean size (0.46 eV without RPBE)", "signs": "differ, but only by RPBE's"}, "clean": {"rev-vdW-DF2": -1.54, "r²SCAN+rVV10": -1.93, "optB88-vdW": -1.51, "RPBE": 0.18}}, "rise_from_the_clean_face_eV": {"rev-vdW-DF2": 0.06, "r²SCAN+rVV10": 0.03, "optB88-vdW": 0.07, "RPBE": 0.11, "range": "0.08 eV, of values near zero (0.04 eV without RPBE)", "signs": "too near zero to tell"}, "in_rev-vdW-DF2": {"bonded": "C to 1 Rh (×5)", "bonded_on_the_clean_face": "C to 1 Rh (×5)", "bonds_to_the_slab_Å": {"C22–Rh(s)": [2.21], "C24–Rh(s)": [2.31], "C26–Rh(s)": [2.15], "C28–Rh(s)": [2.27], "C30–Rh(s)": [2.21]}, "own_bonds_Å": {"Rh1–C2": 2.11, "Rh1–C4": 2.13, "C2–C4": 1.42, "C4–C6": 1.52, "C6–C9": 1.54, "Rh1–C12": 2.12, "C9–C12": 1.51, "Rh1–C14": 2.13, "C12–C14": 1.42, "C14–C16": 1.52, "C2–C19": 1.51, "C16–C19": 1.54, "Rh1–C22": 2.37, "Rh1–C24": 2.28, "C22–C24": 1.47, "Rh1–C26": 2.39, "C24–C26": 1.48, "Rh1–C28": 2.32, "C26–C28": 1.48, "Rh1–C30": 2.38, "C22–C30": 1.47, "C28–C30": 1.47}, "bader_charge_e": 0.17, "bader_charges_e": {"Rh1": 0.48, "C2": -0.07, "C4": -0.08, "C6": 0.05, "C9": 0.06, "C12": -0.07, "C14": -0.08, "C16": 0.05, "C19": 0.06, "C22": -0.13, "C24": -0.17, "C26": -0.12, "C28": -0.17, "C30": -0.14}, "work_function_eV": {"the_layer_alone": 5.48, "with_it": 3.81}, "wavenumbers_cm-1": "24 30 36 59 82 83 123 155 166 174 194 250 265 302 304 317 332 373 382 445 471 473 498 522 561 674 678 698 737 756 766 777 779 792 809 823 840 853 858 863 879 900 908 944 949 961 968 982 987 991 994 1060 1070 1141 1158 1169 1200 1205 1214 1222 1224 1233 1282 1287 1304 1308 1316 1318 1352 1354 1418 1426 1441 1449 1453 1468 2899 2901 2951 2960 2964 2966 2988 2994 3007 3007 3022 3026 3027 3084 3089 3093 3098", "to_the_nearest_spectators_Å": ["H25–H(l) 3.07", "H29–H(l) 3.12", "H31–H(l) 3.55"], "structure_Å": "Rh1 0.00 0.00 4.14; C2 1.46 0.55 5.57; H3 2.35 0.87 5.02; C4 1.23 -0.85 5.65; H5 1.96 -1.50 5.15; C6 0.44 -1.51 6.78; H7 0.89 -2.49 7.01; H8 0.53 -0.91 7.69; C9 -1.03 -1.71 6.39; H10 -1.67 -1.77 7.29; H11 -1.14 -2.67 5.87; C12 -1.54 -0.63 5.45; H13 -2.39 -0.93 4.84; C14 -1.32 0.76 5.62; H15 -2.02 1.43 5.10; C16 -0.60 1.37 6.81; H17 -1.06 2.34 7.06; H18 -0.75 0.73 7.70; C19 0.90 1.58 6.53; H20 1.48 1.58 7.47; H21 1.04 2.57 6.07; C22 -0.72 -1.07 2.15; H23 -1.31 -1.93 2.48; C24 -1.16 0.33 2.20; H25 -2.17 0.67 2.43; C26 0.02 1.22 2.08; H27 0.02 2.23 2.51; C28 1.20 0.33 2.18; H29 2.20 0.66 2.43; C30 0.75 -1.07 2.15; H31 1.35 -1.93 2.47; Rh(s) -1.35 -0.58 0.09; Rh(s) 0.02 1.77 -0.01; Rh(s) 1.38 -0.57 0.09; H(l) -2.65 3.31 0.95; H(l) 2.73 3.36 0.94; H(l) 4.07 -3.65 0.98"}, "run_times": ["a search for a fragment's layers with the learned potential PET-MAD (137 atoms): 1,607 s on 16 vCPUs (AMD EPYC).", "anneals by molecular dynamics, and relaxations with a learned potential, and not DFT (108 atoms): 67 s on one shared H100.", "relaxations with a learned potential, and not DFT, 2 runs (108 to 139 atoms): 1 to 2 s each on one shared H100.", "rev-vdW-DF2 relaxation of a slab in our DFT code, 9 runs (108 to 139 atoms): 54 to 2,176 s each on 16 vCPUs (AMD EPYC, Intel Xeon).", "rev-vdW-DF2 single point on a slab in our DFT code, with a search for lower electronic states, 5 runs (108 to 139 atoms): 49 to 6,555 s each on 16 vCPUs (AMD EPYC, Intel Xeon).", "a search for a fragment's poses with the learned potential PET-MAD (131 atoms): 1,422 s on 16 vCPUs (AMD EPYC).", "a search for a fragment's poses among spectators with the learned potential PET-MAD (139 atoms): 540 s on 16 vCPUs (Intel Xeon).", "r²SCAN+rVV10 single point on a slab in our DFT code, with a search for lower electronic states, 2 runs (108 to 139 atoms): 271 to 439 s each on 16 vCPUs (AMD EPYC).", "optB88-vdW single point on a slab in our DFT code, with a search for lower electronic states, 2 runs (108 to 139 atoms): 90 to 184 s each on 16 vCPUs (AMD EPYC, Intel Xeon).", "RPBE single point on a slab in our DFT code, with a search for lower electronic states, 2 runs (108 to 139 atoms): 100 to 373 s each on 16 vCPUs (AMD EPYC, Intel Xeon).", "rev-vdW-DF2 force constants of an adsorbate by finite differences in our DFT code, 6 runs (139 atoms): 1,406 to 4,733 s each on 16 vCPUs (AMD EPYC, Intel Xeon)."]}